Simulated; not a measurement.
{"formula": "Pr3Tl", "space_group": "Pm-3m", "property": "optical response and colour of a metal", "method": {"name": "r²SCAN", "program": "our DFT code", "known_error": "In our tests on 21 metals, its reflectance near 633 nm missed the measured one by 4 percentage points in the median, but by 19 to 28 in copper, TiN and AuAl₂, and in an earlier test by 38 in VN."}, "notes": ["The spectrum is that of independent particles, without local fields or spin–orbit coupling. The free electrons' damping isn't calculated, but taken as 0.1 eV. The transitions between bands are smeared by 0.1 eV, and their lifetimes, which would smooth peaks and dips, are left out.", "A reflectance is a flat surface's at normal incidence, and the colour is that of its mirror reflection in daylight. They and ε are means over polarisations. The film is free-standing and has that mean ε, and the sunlight is AM1.5G. The sphere is far smaller than the wavelength, and a value for a range is a mean over photon energy. The dip is the lowest clear local minimum from 390 to 750 nm, and its place is only rough.", "These are the figures of the magnetic order that is given, and can change much with that order. The plasma energy and colour can be far off if the moments are false. The 4f electrons of Pr are held in the core, so every transition from or to them is missing.", "The lowest plasmon is taken as the first energy at which ε₁ rises through zero with an ε₂ under 2, or under 5 if that zero is sharp. The strongest peak of energy loss can lie far higher. Over 8 eV ε₁ often grazes zero, so the plasmon can be many eV wide, and another zero could have counted. Its energy hasn't been tested against measurement.", "The remaining notes are on the crystal's structure and ground state.", "Pr is calculated as trivalent, with its 4f electrons held in the core, so their moment and levels are left out. Its PAW file is pslibrary's, regenerated with an added f projector that was set by agreement with VASP.", "The ground state's values with spin–orbit coupling are our DFT code's without it, plus the changes that VASP finds in r²SCAN, since our DFT code can't add it with our PAW files that hold 4f electrons in the core."], "caution": "The crystal's structure or ground state is in some doubt; see the notes after the results.", "values": {"unscreened_plasma_energy_of_free_electrons_eV": 3.25, "lowest_plasmon_eV": 10.59, "interband_onset_eV": null, "reflectance_percent": {"450 nm": 51, "550 nm": 64, "633 nm": 66, "650 nm": 65}, "permittivity_at_633_nm": {"ε1": -10, "ε2": 25}, "dip_in_reflectance": {"wavelength_nm": 410, "reflectance_percent": 40}, "interband_ε2": {"0.5 eV": 52, "0.75 eV": 40, "1 eV": 38, "1.25 eV": 35, "1.5 eV": 35, "2 eV": 23, "3 eV": 9.7, "5 eV": 7.5}, "plasmonic_quality_−ε1/ε2_at_633_nm": 0.41, "colour_CIELAB": {"L*": 83, "a*": -2, "b*": 11, "C*": 12}, "sunlight_absorbed_by_an_opaque_piece_percent": 39, "daylight_through_a_10_nm_film_percent": 24, "absorption_of_a_small_sphere_in_water_um2_per_um3": {"400 to 700 nm": 19, "700 to 1350 nm": 4.0}, "mean_interband_ε2_from_800_to_2500_nm": 39}, "structure": {"cell": {"a": 5.028}, "sites": [["Pr", "3c", 0, 0.5, 0.5], ["Tl", "1a", 0, 0, 0]], "relaxed_in": "r²SCAN", "starting_structure": "a measured one from the Crystallography Open Database"}, "ground_state": {"method": "r²SCAN", "program": "our DFT code", "energy_above_hull_meV_per_atom": 7, "magnetic_order_without_4f_moments": "ferromagnetic", "kind_of_order_is_decided_in_this_method": false}, "notes_on_the_results": {"notes": ["The mean ε₁ first rises through zero at 0.71 eV, but with an ε₂ of 43 that is too damped to count as a plasmon. The lowest zero that is sharp, or has little loss, is the plasmon at 10.59 eV.", "Up to 8 eV, the mean ε₂ of the transitions between bands has a local peak of 14 at 3.4 eV. It is already over 1 at 0.3 eV, the lowest energy that is looked at, so no onset is given. A clear window, in which it stays under 1 just above the plasmon, is looked for only where the plasmon lies under 5 eV.", "Between 0.5 and 5 eV, a small sphere of it in water absorbs with its most prominent peak at 2.84 eV, where its cross-section for each volume is 34 μm² per μm³ and ε is −2.2 + 8.8i. By 5 eV that cross-section has risen further, to 65. The sphere's plasmon needs ε₁ near −3.5 and a small ε₂.", "The remaining notes are on the crystal's structure and ground state.", "Its volume ends 6% larger than in the measured structure from which it began, which is beyond the usual error.", "Only estimates put some other structures of this formula higher, so one may still be lower. They rest partly on a stored DFT result in VASP's r²SCAN, shifted by a fit to the scale of our DFT code's r²SCAN, and partly on a structure that a learned potential relaxed, and DFT didn't.", "The magnetic order is undecided, since the lowest states are too close to rank with confidence. DFT often gives a metal weak moments, outside its 4f shells, that the real one lacks, so this one's may not be real."]}, "run_times": {"this_property": ["Our DFT code, r²SCAN single point with independent-particle optics (4 atoms, 2,048 k-points, 50 empty bands, spin-polarised): 4.2 min on 4 vCPUs (AMD EPYC)."]}}